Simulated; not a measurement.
{"formula": "Ba3LaCd4", "space_group": "P4/mmm", "property": "relaxed structure and formation energy", "method": {"name": "r²SCAN", "program": "dft", "known_error": "On alloys and other crystals with few anions or none in our tests, it missed measured formation enthalpies by 0.05 eV per atom and volumes by 1.5% on average. Its competing phases and elements may have used any of our builds. Put on one zero, their energies agreed within 0.13 meV per atom in nine of ten, but about one magnetic run in fifty ended in another state."}, "notes": ["A learned potential took the relaxation's first steps, and DFT finished it. No distortion of lower symmetry was looked for, except any that an order of spins or orbitals brings, so the crystal may be unstable against one.", "The hull is built from a list of measured and predicted phases of these elements, in the same method. Most of those were relaxed by a learned potential and then loosely by DFT, which in a few left the potential's cell as it was.", "The states at the Fermi level are averaged over about 0.1 eV.", "A label such as Ba1 counts that element's sites, in the structure's order.", "The formation energy is relative to bcc Ba, double hcp La and hcp Cd.", "Our list of phases has no other structure of this formula, so none was compared."], "caution": "Some of these results are doubtful; see the notes after them.", "structure": {"cell": {"a": 4.141, "c": 16.711}, "sites": [["Ba", "1a", 0, 0, 0], ["Ba", "2g", 0, 0, 0.2593], ["La", "1b", 0, 0, 0.5], ["Cd", "2h", 0.5, 0.5, 0.1277], ["Cd", "2h", 0.5, 0.5, 0.3966]], "relaxed_in": "r²SCAN", "before_relaxation": {"source": "a calculated one from the Alexandria database", "space_group": "P4/mmm", "cell": {"a": 4.146, "c": 16.898}, "sites": [["Ba", "1a", 0, 0, 0], ["Ba", "2g", 0, 0, 0.2602], ["La", "1b", 0, 0, 0.5], ["Cd", "2h", 0.5, 0.5, 0.1291], ["Cd", "2h", 0.5, 0.5, 0.396]]}}, "values": {"formation_energy_eV_per_atom": -0.349, "energy_above_hull_meV_per_atom": 5, "cohesive_energy_eV_per_atom": 2.14, "band_gap_eV": 0.0, "states_at_fermi_level_per_eV_per_atom": 0.62, "unenhanced_sommerfeld_coefficient_mJ_per_K2_per_mol_of_atoms": 1.46, "density_g_per_cm3": 5.8, "volume_Å3_per_atom": 35.82, "magnetic_order": "ferromagnetic", "kind_of_order_is_decided_in_this_method": false, "net_moment_μB_per_formula_unit": 0.26, "dimensions_of_bonding": 3, "is_polar": false, "nearest_neighbours_Å": {"La–Cd": 3.4, "Ba–Cd": 3.62}, "neighbours": {"Ba1": "8 Cd at 3.62 Å and 4 Ba at 4.14 Å", "Ba2": "8 Cd (4 at 3.66 and 4 at 3.72 Å), 1 La at 4.02 Å and 4 Ba at 4.14 Å", "La": "8 Cd at 3.40 Å and 2 Ba at 4.02 Å", "Cd1": "8 Ba (4 at 3.62 and 4 at 3.66 Å)", "Cd2": "4 La at 3.40 Å, 1 Cd at 3.46 Å and 4 Ba at 3.72 Å"}, "lowest_mixture_of_other_formulas": [{"formula": "BaCd", "space_group": "Pm-3m", "share_of_atoms": 0.5, "formation_energy_eV_per_atom": -0.346, "structure_is_from": "the Materials Project"}, {"formula": "BaLaCd2", "space_group": "P4/mmm", "share_of_atoms": 0.5, "formation_energy_eV_per_atom": -0.362, "structure_is_from": "Alexandria"}], "energy_above_that_mixture_meV_per_atom": 5}, "notes_on_the_results": {"notes": ["The relaxed crystal is itself among the listed phases, one from Alexandria.", "The magnetic order is undecided, since a rougher run with opposed spins, which are slight within the atomic spheres, ended near or below parallel spins and wasn't followed up. DFT often gives a metal weak moments that the real one lacks, so this one's may not be real."]}, "run_times": {"relaxation_and_ground_state": ["The learned potential PET-MAD, first guess at the structure, which DFT may not use (8 atoms): 12 s on 4 vCPUs (Intel Xeon).", "r²SCAN single point, 4 runs (8 atoms): from 7 s (144 k-points, light settings) to 12 s (144 k-points, spin-polarised, light settings) on 4 vCPUs, summing to 43 s.", "r²SCAN single point, 3 runs (16 atoms, 72 k-points, spin-polarised, light settings): 12 to 18 s each on 16 vCPUs (Intel Xeon), summing to 47 s.", "r²SCAN relaxation, 3 runs (8 atoms): from 12 s (243 k-points, spin-polarised, 5 steps) to 32 s (288 k-points, spin-polarised, 4 steps) on 16 vCPUs, summing to 61 s.", "r²SCAN single point with band energies (8 atoms, 288 k-points, bands at 102 k-points, spin-polarised): 30 s on 16 vCPUs (Intel Xeon).", "Together these used 40 vCPU-minutes."]}}